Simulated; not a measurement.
{"material": "amorphous Ge₃₉S₃₆.₆Se₂₄.₄", "family": "chalcogenide glasses", "design": {"Ge": 39, "As": 0, "Sb": 0, "Si": 0, "Ga": 0, "chalcogens": {"S": 60, "Se": 40}}, "nominal_atomic_percent": {"Ge": 39, "S": 36.6, "Se": 24.4}, "method": "A learned potential (a NEP fitted to r²SCAN-D3) cooled 16 melts of about 400 atoms from 1400 K at 0.5 K/ps in LAMMPS. The melts were cooled under 0.1 GPa, which was then released. The densities and neighbours are the potential's, at 300 K, over the 16 that stayed amorphous. The mean coordination counts an atom's neighbours, which lie within 1.18 times the sum of the covalent radii. The neighbours are counted in the same way. The rest are means over small cells, which the potential quenched faster. r²SCAN-D3 in the DFT code relaxed the atoms without spin, in a cell whose volume the potential had set, and HSE06 was run on the result. A gap lies between a cell's highest filled and lowest empty levels at Γ. The gap without tail states leaves about four orbitals per hundred atoms out of each band. The formation energy is from the elements' crystals, with no correction. The quench is many orders of magnitude faster than any real melt's, and the glass has no hydrogen or pores, so a deposited film may be denser or lighter. This composition may crystallise or unmix when it is really melted. In tests r²SCAN-D3 lowered the potential's resting cells by 20 to 75 meV/atom, so the potential's structures are approximate.", "check_against_measurements": {"summary": "This method's density was compared with 44 bulk chalcogenide glasses. It was 5% low on average and 12% low at worst, and a change between any two was off by 4.4% (root mean square). Between like glasses of one series it did no better than keeping the volume of an atom constant. The error follows the composition, for a reason that is unchecked. Ge–As–Se glasses with at most 25% Ge and at least 60% Se were 6 to 10% too light and GeS₂ 12%, while selenides with 33 to 40% Ge were within 2%, glasses with Ga within about 3%, and tellurides 0 to 5% too light. The number density is the same quantity over the known mean mass, so it has the same errors. No deposited film was compared, and nor was any gap, formation energy or coordination number.", "properties": {"density": {"bar": "met", "least_change_taken_as_resolved": "13%"}, "number density": {"bar": "met", "least_change_taken_as_resolved": "13%"}}}, "density_g_per_cm3": {"mean": 3.572, "standard_error": 0.011}, "atoms_per_nm3": {"mean": 36.253, "standard_error": 0.108}, "mean_coordination": {"mean": 2.754, "standard_error": 0.005}, "formation_energy_ev_per_atom": {"mean": -0.234, "standard_error": 0.004}, "r2scan_gap_ev": {"mean": 1.193, "standard_error": 0.07}, "r2scan_gap_without_tail_states_ev": {"mean": 1.923, "standard_error": 0.038}, "hse06_gap_ev": {"mean": 1.663, "standard_error": 0.075}, "hse06_gap_without_tail_states_ev": {"mean": 2.463, "standard_error": 0.041}, "each_glass_density_g_per_cm3": [3.553, 3.55, 3.558, 3.617, 3.572, 3.593, 3.561, 3.639, 3.63, 3.587, 3.552, 3.568, 3.45, 3.581, 3.557, 3.578], "neighbours": {"Ge": {"Ge": {"number": 0.298, "distance_angstrom": 2.572}, "S": {"number": 1.988, "distance_angstrom": 2.282}, "Se": {"number": 1.395, "distance_angstrom": 2.439}}, "S": {"Ge": {"number": 2.118, "distance_angstrom": 2.282}}, "Se": {"Ge": {"number": 2.229, "distance_angstrom": 2.439}}}, "small_cells": {"asked": 6, "relaxed": 6, "with_hse06": 6, "whose_relaxation_ended_early": 0, "with_crystalline_order": 0}, "run_times": ["a learned potential's quench at 0.5 K/ps in LAMMPS, 4 melts to a run, 4 runs (401 to 402 atoms): 4,900 to 5,029 s each on 4 vCPUs (Intel Xeon).", "a learned potential's quench of 6 small cells in LAMMPS (79 atoms): 337 s on 4 vCPUs (AMD EPYC).", "r²SCAN-D3 relaxation, 6 runs (79 to 82 atoms): 38 to 226 s each on 16 vCPUs (AMD EPYC, Intel Xeon).", "r²SCAN-D3 single point, 6 runs (79 to 82 atoms): 7 to 21 s each on 16 vCPUs (AMD EPYC).", "HSE06 single point, 6 runs (79 to 82 atoms): 22 to 35 s each on 16 vCPUs (AMD EPYC)."]}